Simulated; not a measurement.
{"formula": "Y2RhSb", "space_group": "P2_1/m", "property": "plasma frequency and Fermi velocity", "method": {"name": "r²SCAN", "program": "The DFT code and BoltzTraP2 26.3.1", "known_error": "In our tests on 28 metals, its plasma frequencies missed the measured ones by 13% in the median and were mostly too high, most of all in the magnets Fe and FeSn, at 1.7 and 2.6 times the measured."}, "notes": ["BoltzTraP2 interpolated the bands from 770 irreducible k-points. The sums over the Fermi surface are at 300 K, without spin–orbit coupling. The plasma frequency is Drude's, unscreened. All electrons are taken to have one mean free path λ, which isn't calculated. Correlations that make electrons heavier are left out."], "structure": {"cell": {"a": 6.084, "b": 4.277, "c": 8.128, "beta": 111.74}, "sites": [["Y", "2e", 0.17, 0.25, 0.4015], ["Y", "2e", 0.7472, 0.25, 0.9516], ["Rh", "2e", 0.1286, 0.25, 0.789], ["Sb", "2e", 0.6133, 0.25, 0.2918]], "relaxed_in": "r²SCAN", "starting_structure": "a calculated one from the Alexandria database"}, "values": {"plasma_frequency_eV": 1.8, "rms_fermi_velocity_1e5_m_per_s": 3.87, "resistivity_times_mean_free_path_1e-16_ohm_m2": 62.7, "lowest_plasma_frequency_eV": 1.11, "highest_plasma_frequency_eV": 2.28, "resistivity_times_mean_free_path_along_best_axis_1e-16_ohm_m2": 42.7, "resistivity_times_mean_free_path_along_worst_axis_1e-16_ohm_m2": 149}, "ground_state": {"method": "r²SCAN", "program": "dft", "energy_above_hull_meV_per_atom": 64, "magnetic_order": "none"}, "notes_on_the_results": {"notes": ["The plasma frequency is 2.28 eV along [101], 1.80 along b and 1.11 at 16° from [10−1], with a root mean square of 1.80. On their own k-mesh, these sums have 0.20 states per eV and atom at the Fermi level.", "The resistivity times λ is 42.7 × 10⁻¹⁶ Ω m² along [101], 56.3 along b and 149 at 17° from [10−1], with a harmonic mean of 62.7."]}, "run_times": {"this_property": ["r²SCAN single point with band energies, 5 runs (8 atoms, 240 k-points): from 10 s (bands at 110 k-points) to 24 s (bands at 770 k-points) on 16 vCPUs (AMD EPYC), summing to 72 s.", "BoltzTraP2, band interpolation and Boltzmann transport, 3 runs (8 atoms, 5 bands): from 3 s (110 irreducible k-points) to 4 s (770 irreducible k-points) on 4 vCPUs (AMD EPYC), summing to 11 s.", "Together these used 20 vCPU-minutes."]}}